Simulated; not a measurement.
{"series": "Responses to fields and strains: Hf0.5Zr0.5O2 with 2 Gd on cation sites and 1 anion vacancy, in a cell of 32 formula units, as a (001) film", "what_changes": "the strain", "about": "These values are gathered from the members' own records, and the series may have further members that aren't given here. A pair of members is compared in the methods that have both. The methods disagree on it if two put it in opposite orders, each by more than any stated margin, and it's otherwise too close to tell if one is within that margin. Signs are counted likewise. A percentage is null where the mean size is within the margin. Agreement between methods doesn't show that they're right.", "quantities": [{"quantity": "the polar phase's static permittivity normal to the film", "methods_and_checks": ["DFT, for one domain at 0 K, from structures that the learned potential PET-MAD proposed. Each functional has its own relaxations. Against measurements, the static permittivity of stress-free cells in r²SCAN+rVV10 had errors of −31 to +145% (8 values) in HfO2 and its alloys and −11 to +27% (6 values) in ZrO2 and its alloys."], "members": [{"member": "-3%", "r²SCAN+rVV10": 25.3, "r²SCAN": 25.3, "PBEsol": 25.8, "LDA": 25.3}, {"member": "-2%", "r²SCAN+rVV10": 24.6, "r²SCAN": 25.0, "PBEsol": 25.4, "LDA": 24.6}, {"member": "-1%", "r²SCAN+rVV10": 24.6, "r²SCAN": 25.1, "PBEsol": 25.4, "LDA": 24.3}, {"member": "0%", "r²SCAN+rVV10": 24.9, "r²SCAN": 25.6, "PBEsol": 25.8, "LDA": 24.4}, {"member": "1%", "r²SCAN+rVV10": 25.6, "r²SCAN": 26.6, "PBEsol": 26.5, "LDA": 24.8}, {"member": "2%", "r²SCAN+rVV10": 26.8, "r²SCAN": 28.2, "PBEsol": 27.8, "LDA": 25.6}, {"member": "3%", "r²SCAN+rVV10": 28.8, "PBEsol": 30.1, "LDA": 27.0}], "agreement": {"margin": 0.3, "all methods": {"on_each_member's_sign": {"agree": 7, "disagree": 0}, "on_each_pair's_order": {"agree": 12, "disagree": 1, "too_close_to_tell": 8}}, "PBEsol against r²SCAN+rVV10": {"on_each_member's_sign": {"agree": 7, "disagree": 0}, "on_each_pair's_order": {"agree": 16, "disagree": 0, "too_close_to_tell": 5}, "mean_difference": 0.886, "mean_absolute_difference_as_percent_of_the_mean_size": 3.4, "mean_absolute_difference_in_changes_between_members_as_percent_of_their_mean_size": 16.4}, "LDA against r²SCAN+rVV10": {"on_each_member's_sign": {"agree": 7, "disagree": 0}, "on_each_pair's_order": {"agree": 15, "disagree": 0, "too_close_to_tell": 6}, "mean_difference": -0.657, "mean_absolute_difference_as_percent_of_the_mean_size": 2.5, "mean_absolute_difference_in_changes_between_members_as_percent_of_their_mean_size": 46.9}, "r²SCAN against r²SCAN+rVV10": {"on_each_member's_sign": {"agree": 6, "disagree": 0}, "on_each_pair's_order": {"agree": 8, "disagree": 0, "too_close_to_tell": 7}, "mean_difference": 0.667, "mean_absolute_difference_as_percent_of_the_mean_size": 2.6, "mean_absolute_difference_in_changes_between_members_as_percent_of_their_mean_size": 62.5}}}, {"quantity": "the polar phase's e33, in C/m²", "methods_and_checks": ["DFT, for one domain at 0 K, from structures that the learned potential PET-MAD proposed. Each functional has its own relaxations. Signs are for an axis along the polarisation, as counted from the fluorite structure. This quantity wasn't checked against measurements in HfO2 or ZrO2."], "members": [{"member": "-3%", "r²SCAN+rVV10": -0.82, "r²SCAN": -0.53, "PBEsol": -0.66, "LDA": -0.98}, {"member": "-2%", "r²SCAN+rVV10": -1.04, "r²SCAN": -0.8, "PBEsol": -0.9, "LDA": -1.19}, {"member": "-1%", "r²SCAN+rVV10": -1.27, "r²SCAN": -1.06, "PBEsol": -1.15, "LDA": -1.39}, {"member": "0%", "r²SCAN+rVV10": -1.51, "r²SCAN": -1.33, "PBEsol": -1.39, "LDA": -1.6}, {"member": "1%", "r²SCAN+rVV10": -1.77, "r²SCAN": -1.63, "PBEsol": -1.66, "LDA": -1.82}, {"member": "2%", "r²SCAN+rVV10": -2.07, "r²SCAN": -2.02, "PBEsol": -1.97, "LDA": -2.07}, {"member": "3%", "r²SCAN+rVV10": -2.49, "PBEsol": -2.42, "LDA": -2.37}], "agreement": {"margin": 0.015, "all methods": {"on_each_member's_sign": {"agree": 7, "disagree": 0}, "on_each_pair's_order": {"agree": 21, "disagree": 0}}, "PBEsol against r²SCAN+rVV10": {"on_each_member's_sign": {"agree": 7, "disagree": 0}, "on_each_pair's_order": {"agree": 21, "disagree": 0}, "mean_difference": 0.117, "mean_absolute_difference_as_percent_of_the_mean_size": 7.5, "mean_absolute_difference_in_changes_between_members_as_percent_of_their_mean_size": 4.8}, "LDA against r²SCAN+rVV10": {"on_each_member's_sign": {"agree": 7, "disagree": 0}, "on_each_pair's_order": {"agree": 21, "disagree": 0}, "mean_difference": -0.0643, "mean_absolute_difference_as_percent_of_the_mean_size": 6.3, "mean_absolute_difference_in_changes_between_members_as_percent_of_their_mean_size": 16.0}, "r²SCAN against r²SCAN+rVV10": {"on_each_member's_sign": {"agree": 6, "disagree": 0}, "on_each_pair's_order": {"agree": 15, "disagree": 0}, "mean_difference": 0.185, "mean_absolute_difference_as_percent_of_the_mean_size": 13.1, "mean_absolute_difference_in_changes_between_members_as_percent_of_their_mean_size": 17.6}}}, {"quantity": "the polar phase's d33 with its plane clamped, in pm/V", "methods_and_checks": ["DFT, for one domain at 0 K, from structures that the learned potential PET-MAD proposed. Each functional has its own relaxations. Signs are for an axis along the polarisation, as counted from the fluorite structure. This quantity wasn't checked against measurements in HfO2 or ZrO2."], "members": [{"member": "-3%", "r²SCAN+rVV10": -2.13, "r²SCAN": -1.37, "PBEsol": -1.72, "LDA": -2.45}, {"member": "-2%", "r²SCAN+rVV10": -2.69, "r²SCAN": -2.03, "PBEsol": -2.39, "LDA": -3.01}, {"member": "-1%", "r²SCAN+rVV10": -3.36, "r²SCAN": -2.76, "PBEsol": -3.11, "LDA": -3.64}, {"member": "0%", "r²SCAN+rVV10": -4.12, "r²SCAN": -3.58, "PBEsol": -3.91, "LDA": -4.35}, {"member": "1%", "r²SCAN+rVV10": -5.03, "r²SCAN": -4.59, "PBEsol": -4.85, "LDA": -5.18}, {"member": "2%", "r²SCAN+rVV10": -6.16, "r²SCAN": -6.03, "PBEsol": -6.06, "LDA": -6.19}, {"member": "3%", "note": "Its own record lists a doubt. The polar phase's softest strain has a modulus of 37 GPa in r²SCAN+rVV10, 33 GPa in PBEsol and 54 GPa in LDA, so the constants d that involve it are uncertain.", "r²SCAN+rVV10": -8.19, "PBEsol": -8.34, "LDA": -7.49}], "agreement": {"margin": 0.05, "all methods": {"on_each_member's_sign": {"agree": 7, "disagree": 0}, "on_each_pair's_order": {"agree": 21, "disagree": 0}}, "PBEsol against r²SCAN+rVV10": {"on_each_member's_sign": {"agree": 7, "disagree": 0}, "on_each_pair's_order": {"agree": 21, "disagree": 0}, "mean_difference": 0.186, "mean_absolute_difference_as_percent_of_the_mean_size": 5.1, "mean_absolute_difference_in_changes_between_members_as_percent_of_their_mean_size": 8.0}, "LDA against r²SCAN+rVV10": {"on_each_member's_sign": {"agree": 7, "disagree": 0}, "on_each_pair's_order": {"agree": 21, "disagree": 0}, "mean_difference": -0.09, "mean_absolute_difference_as_percent_of_the_mean_size": 6.4, "mean_absolute_difference_in_changes_between_members_as_percent_of_their_mean_size": 14.1}, "r²SCAN against r²SCAN+rVV10": {"on_each_member's_sign": {"agree": 6, "disagree": 0}, "on_each_pair's_order": {"agree": 15, "disagree": 0}, "mean_difference": 0.522, "mean_absolute_difference_as_percent_of_the_mean_size": 13.3, "mean_absolute_difference_in_changes_between_members_as_percent_of_their_mean_size": 13.9}}}, {"quantity": "the tetragonal phase's static permittivity normal to the film, with its fourfold axis along the film's normal", "methods_and_checks": ["DFT, for one domain at 0 K, from structures that the learned potential PET-MAD proposed. Each functional has its own relaxations. Against measurements, the static permittivity of stress-free cells in r²SCAN+rVV10 had errors of −31 to +145% (8 values) in HfO2 and its alloys and −11 to +27% (6 values) in ZrO2 and its alloys."], "members": [{"member": "-3%", "r²SCAN+rVV10": 20.4, "r²SCAN": 20.3, "PBEsol": 22.0, "LDA": 22.5}, {"member": "-2%", "note": "In r²SCAN the tetragonal cell has distorted with the cell's own period, and only 57% of the Hf and Zr that could have eight bonds keep them. That can halve its permittivity. The other methods are in a less distorted form.", "r²SCAN+rVV10": 21.2, "r²SCAN": 21.0, "PBEsol": 22.7}, {"member": "-1%", "note": "In every method the tetragonal cell has distorted with the cell's own period, and only 46 to 57% of the Hf and Zr that could have eight bonds keep them. That can halve its permittivity.", "r²SCAN": 21.8, "PBEsol": 23.1}]}, {"quantity": "the monoclinic phase's static permittivity normal to the film, with its long axis (when stress-free) along the film's normal and its twofold axis in the film's plane", "methods_and_checks": ["DFT, for one domain at 0 K, from structures that the learned potential PET-MAD proposed. Each functional has its own relaxations. Against measurements, the static permittivity of stress-free cells in r²SCAN+rVV10 had errors of −31 to +145% (8 values) in HfO2 and its alloys and −11 to +27% (6 values) in ZrO2 and its alloys."], "members": [{"member": "-3%", "r²SCAN+rVV10": 15.2, "r²SCAN": 15.5, "PBEsol": 15.8, "LDA": 15.1}, {"member": "-2%", "r²SCAN+rVV10": 15.3, "r²SCAN": 15.6, "PBEsol": 15.9, "LDA": 15.1}, {"member": "-1%", "r²SCAN+rVV10": 15.4, "r²SCAN": 15.7, "PBEsol": 16.0, "LDA": 15.2}, {"member": "0%", "r²SCAN+rVV10": 15.6, "r²SCAN": 16.0, "PBEsol": 16.3, "LDA": 15.4}, {"member": "1%", "r²SCAN+rVV10": 15.9, "r²SCAN": 16.5, "PBEsol": 16.7, "LDA": 15.6}], "agreement": {"margin": 0.2, "all methods": {"on_each_member's_sign": {"agree": 5, "disagree": 0}, "on_each_pair's_order": {"agree": 5, "disagree": 0, "too_close_to_tell": 5}}, "r²SCAN against r²SCAN+rVV10": {"on_each_member's_sign": {"agree": 5, "disagree": 0}, "on_each_pair's_order": {"agree": 6, "disagree": 0, "too_close_to_tell": 4}, "mean_difference": 0.38, "mean_absolute_difference_as_percent_of_the_mean_size": 2.5, "mean_absolute_difference_in_changes_between_members_as_percent_of_their_mean_size": 41.2}, "PBEsol against r²SCAN+rVV10": {"on_each_member's_sign": {"agree": 5, "disagree": 0}, "on_each_pair's_order": {"agree": 6, "disagree": 0, "too_close_to_tell": 4}, "mean_difference": 0.66, "mean_absolute_difference_as_percent_of_the_mean_size": 4.3, "mean_absolute_difference_in_changes_between_members_as_percent_of_their_mean_size": 29.4}, "LDA against r²SCAN+rVV10": {"on_each_member's_sign": {"agree": 5, "disagree": 0}, "on_each_pair's_order": {"agree": 5, "disagree": 0, "too_close_to_tell": 5}, "mean_difference": -0.2, "mean_absolute_difference_as_percent_of_the_mean_size": 1.3, "mean_absolute_difference_in_changes_between_members_as_percent_of_their_mean_size": 23.5}}}, {"quantity": "the tetragonal phase's static permittivity normal to the film, with its fourfold axis in the film's plane", "methods_and_checks": ["DFT, for one domain at 0 K, from structures that the learned potential PET-MAD proposed. Each functional has its own relaxations. Against measurements, the static permittivity of stress-free cells in r²SCAN+rVV10 had errors of −31 to +145% (8 values) in HfO2 and its alloys and −11 to +27% (6 values) in ZrO2 and its alloys."], "members": [{"member": "0%", "note": "In r²SCAN+rVV10, r²SCAN and PBEsol the tetragonal cell has distorted with the cell's own period, and only 57 to 76% of the Hf and Zr that could have eight bonds keep them. That can halve its permittivity.", "r²SCAN+rVV10": 44.6, "r²SCAN": 40.6, "PBEsol": 41.8, "LDA": 47.3}, {"member": "1%", "note": "In every method the tetragonal cell has distorted with the cell's own period, and only 27 to 53% of the Hf and Zr that could have eight bonds keep them. That can halve its permittivity.", "r²SCAN+rVV10": 38.0, "r²SCAN": 38.9, "PBEsol": 37.9, "LDA": 36.4}, {"member": "2%", "note": "In r²SCAN+rVV10 the tetragonal cell has distorted with the cell's own period, and only 0% of the Hf and Zr that could have eight bonds keep them. That can halve its permittivity.", "r²SCAN+rVV10": 19.3}, {"member": "3%", "note": "In every method the tetragonal cell has distorted with the cell's own period, and only 11 to 19% of the Hf and Zr that could have eight bonds keep them. That can halve its permittivity.", "r²SCAN": 25.3, "PBEsol": 25.9, "LDA": 26.8}]}, {"quantity": "the monoclinic phase's static permittivity normal to the film, with its long axis (when stress-free) in the film's plane and its twofold axis in the film's plane", "methods_and_checks": ["DFT, for one domain at 0 K, from structures that the learned potential PET-MAD proposed. Each functional has its own relaxations. Against measurements, the static permittivity of stress-free cells in r²SCAN+rVV10 had errors of −31 to +145% (8 values) in HfO2 and its alloys and −11 to +27% (6 values) in ZrO2 and its alloys."], "members": [{"member": "2%", "r²SCAN+rVV10": 20.4, "r²SCAN": 20.9, "PBEsol": 21.5, "LDA": 20.4}, {"member": "3%", "r²SCAN+rVV10": 20.4, "r²SCAN": 20.8, "PBEsol": 21.4, "LDA": 20.3}], "agreement": {"margin": 0.2, "all methods": {"on_each_member's_sign": {"agree": 2, "disagree": 0}, "on_each_pair's_order": {"agree": 0, "disagree": 0, "too_close_to_tell": 1}}, "r²SCAN against r²SCAN+rVV10": {"on_each_member's_sign": {"agree": 2, "disagree": 0}, "on_each_pair's_order": {"agree": 0, "disagree": 0, "too_close_to_tell": 1}, "mean_difference": 0.45, "mean_absolute_difference_as_percent_of_the_mean_size": 2.2, "mean_absolute_difference_in_changes_between_members_as_percent_of_their_mean_size": null}, "PBEsol against r²SCAN+rVV10": {"on_each_member's_sign": {"agree": 2, "disagree": 0}, "on_each_pair's_order": {"agree": 0, "disagree": 0, "too_close_to_tell": 1}, "mean_difference": 1.05, "mean_absolute_difference_as_percent_of_the_mean_size": 5.1, "mean_absolute_difference_in_changes_between_members_as_percent_of_their_mean_size": null}, "LDA against r²SCAN+rVV10": {"on_each_member's_sign": {"agree": 2, "disagree": 0}, "on_each_pair's_order": {"agree": 0, "disagree": 0, "too_close_to_tell": 1}, "mean_difference": -0.05, "mean_absolute_difference_as_percent_of_the_mean_size": 0.2, "mean_absolute_difference_in_changes_between_members_as_percent_of_their_mean_size": null}}}]}